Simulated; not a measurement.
{"formula": "Ac2FeSbO7", "space_group": "Imma", "property": "Bader charges", "method": {"name": "r²SCAN+U (U = 2.5 eV on Fe), with Bader's analysis of the density", "program": "our DFT code", "known_error": "In our tests on over 100 crystals, our DFT code's and VASP's mean charges of an element differed by 0.01 e in the median, and by about 0.3 e at most, in perchlorates, where our DFT code's match a calculation with all the electrons."}, "notes": ["Sites are numbered by element in the order of the structure's list, and are given only where an element's atoms differ by 0.05 e or more.", "A Bader charge is not an oxidation state: in a salt it's usually smaller, and in an alloy it also counts how the atoms share the space.", "Our own script averages the atoms' charges, and gives any maximum of the density on a bond between two like atoms of a non-metal or metalloid to those atoms.", "The values leave out spin–orbit coupling.", "The remaining notes are on the crystal's structure and ground state.", "In our tests on oxides, the gap in r²SCAN with a U missed measured ones by 0.5 eV on average, and was about as often too wide as too narrow.", "r²SCAN+U can choose the wrong magnetic order, or give one to a crystal that really has none."], "structure": {"cell": {"a": 7.596, "b": 7.674, "c": 10.801}, "sites": [["Fe", "4c", 0.25, 0.25, 0.25], ["Ac", "4a", 0, 0, 0], ["Ac", "4d", 0.25, 0.25, 0.75], ["Sb", "4b", 0, 0, 0.5], ["O", "4e", 0, 0.25, 0.1755], ["O", "4e", 0, 0.25, 0.5689], ["O", "4e", 0, 0.25, 0.8745], ["O", "16j", 0.1921, 0.0449, 0.3771]], "relaxed_in": "r²SCAN+U (U = 2.5 eV on Fe)", "starting_structure": "a guess, made by putting other elements into another crystal's structure, and relaxing or resizing it with learned potentials"}, "values": {"mean_charges_e": {"Fe": 1.95, "Ac": 2.28, "Sb": 3.01, "O": -1.36}, "charges_of_unlike_sites_e": {"O1": -1.33, "O2": -1.36, "O3": -1.46, "O4": -1.34}, "mean_basin_volumes_Å3": {"Fe": 8.5, "Ac": 20.6, "Sb": 9.5, "O": 14.0}}, "ground_state": {"method": "r²SCAN+U", "program": "our DFT code", "energy_above_hull_meV_per_atom": 97, "magnetic_order": "antiferromagnetic"}, "run_times": {"this_property": ["Our DFT code, r²SCAN+U single point with Bader charges (22 atoms, 5×5×5 k-mesh, spin-polarised): 25 s on 16 vCPUs (AMD EPYC)."]}}